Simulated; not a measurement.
{"material": "amorphous SiO₂/largely crystalline HfO₂ with an oxide layer of Po", "family": "dipole layers between amorphous silica and largely crystalline hafnia", "design": {"dopant": "Po", "codopant": null, "share": 50}, "added_cations_1e14_per_cm2": {"Po": 7.26}, "method": "Learned potentials made this structure. NEP89 quenched the two films, and PET-MAD relaxed them, and then, with every mass set to 25 u, melted the middle of the stack at 5000 K, held it at 3200 K for 4.5 ps, cooled it to 1400 K in 9 ps and then to 100 K, and relaxed it. r²SCAN at 500 eV (PAW, Γ point, dipole correction) then relaxed it for up to 12 steps, towards 0.12 eV/Å. Atoms tagged 0 stayed where the potentials put them, and those tagged 2 moved as one body. The undoped stacks' and crystalline oxides' values were calculated beforehand in the DFT code, with the same PAW files. A threshold shift is the vacuum step of a blank, which is the same stack with a layer of HfO₂, less this stack's.", "check_against_measurements": "This method missed its check: for six elements, differences between mean shifts were 0.32 V off, where 0.25 was allowed and predicting no change gives 0.44. That supports a large change's direction, and not its size. The other quantities are unchecked. No measured shift was compared for Po.", "limits": "There is no silicon channel, gate metal or fixed charge, and the layer was put at the interface by hand. The potentials have no explicit long-range electrostatics. PET-MAD's energies favour large dipoles more than r²SCAN's do, so it probably exaggerates differences between layers. The slab's free faces can set its gap. The melt's height is fixed by an assumed volume for each oxide, which the added thickness mostly repeats.", "note": "This is one small glass. Its step scatters from glass to glass by 0.6 to 1.2 V, depending on the layer, so only the mean of many is a prediction. A state's shares are as the DFT code divides it among the atoms, and another division would give other shares.", "zero_of_the_shifts": "The blank only adds HfO₂ to HfO₂, which should shift nothing, yet its vacuum step lies 0.26 ± 0.05 V from that of the stack with no layer, for an unknown cause. So the zero of these shifts is unsure by about that much, and those from the blank were mostly more negative than the measured ones.", "threshold_shift_of_all_cells_V": {"mean": -0.785, "standard_error": 0.059, "cells": 126, "mean_from_the_stack_with_no_layer": -0.517}, "r2SCAN": {"vacuum_step_hafnia_less_silica_eV": -0.487, "slab_gap_eV": 3.091, "highest_filled_state_shares": {"O": 0.95, "Si": 0.0, "Hf": 0.05, "Po": 0.0}, "lowest_empty_state_shares": {"O": 0.48, "Si": 0.02, "Hf": 0.06, "Po": 0.44}, "threshold_shift_V": -1.338, "largest_force_left_eV_per_angstrom": 0.088, "dopants": {"Po": {"effective_coordination_number": 3.47, "oxygen_bond_angstrom": 2.065, "share_of_its_oxygens_on_Si": 0.29, "share_of_its_oxygens_on_Hf": 0.71}}, "Si_O_Si_bridges": 42, "oxygens_on_one_Si": 12, "O_O_bonds": 0}, "structure_from_the_learned_potentials": {"cell_angstrom": [10.5, 10.5, 30.0], "elements": "O Si O O O O O O Si Si O O O Si O O O Si O O Si O O O Si Si O Si Si Si Si O O O O O O Si Si O Si O Si O O O O O Si Si O O O Si O O O Si O O Si O Si O O Si Si O O O O O Hf O O O Hf O O O O O O O O O Hf O Hf O O O O O O O Hf O O O O O Hf O Hf O O O Hf O Hf Hf Hf O O O Hf O Hf Hf O O O Hf Hf O Hf O Hf O O Hf O O O Hf O Hf Hf Hf O Hf O O Po O O Po O Po Po O O O O Po O O Po O Po Po O O O O O O", "tags": "110000110001111101010001101100011000100010010101110001001001010101101000212111222211222212122122111221111212222212121111211221222122111112122111111111111111111111111111", "positions_angstrom": [[0.721, 2.244, 13.195], [0.814, 1.123, 9.572], [7.84, 9.416, 5.93], [8.157, 5.403, 7.719], [1.144, 0.239, 6.176], [3.814, 4.537, 5.917], [6.553, 8.952, 10.623], [6.471, 0.965, 10.072], [5.002, 1.686, 6.452], [2.759, 5.348, 6.88], [5.724, 2.92, 5.706], [5.12, 2.098, 12.682], [4.219, 9.963, 9.864], [5.88, 1.07, 13.683], [0.683, 4.538, 11.908], [4.818, 0.722, 14.897], [7.448, 3.324, 9.228], [9.64, 4.965, 11.566], [1.737, 1.59, 8.299], [7.215, 1.872, 14.215], [8.158, 5.497, 6.092], [0.932, 2.723, 5.978], [3.029, 6.828, 6.298], [9.358, 5.064, 9.987], [9.679, 8.068, 11.955], [9.995, 9.21, 8.982], [9.875, 8.461, 10.393], [1.24, 2.997, 11.861], [6.322, 9.556, 6.496], [4.019, 7.942, 6.914], [8.679, 4.283, 8.769], [5.368, 5.898, 10.241], [3.409, 6.838, 11.807], [1.177, 5.092, 6.778], [6.14, 9.698, 8.114], [0.122, 8.522, 5.934], [1.561, 0.15, 10.639], [4.744, 5.787, 8.776], [5.435, 4.437, 6.161], [9.903, 0.354, 9.032], [4.902, 6.252, 11.783], [5.652, 0.36, 5.836], [0.051, 3.935, 6.556], [6.719, 4.807, 15.962], [9.838, 3.474, 7.951], [5.03, 3.161, 10.288], [8.956, 8.503, 7.97], [3.67, 9.485, 12.598], [6.22, 3.816, 17.152], [6.125, 2.388, 9.376], [4.578, 7.365, 8.35], [5.369, 8.294, 6.082], [9.338, 4.465, 5.602], [6.718, 8.771, 12.227], [8.583, 6.984, 5.691], [2.973, 9.179, 6.823], [0.529, 2.423, 10.499], [1.333, 9.26, 6.78], [5.412, 1.902, 7.997], [2.853, 3.117, 11.763], [9.041, 8.372, 6.348], [6.28, 10.146, 12.996], [1.845, 1.586, 6.679], [8.602, 3.949, 12.226], [5.596, 4.886, 7.723], [4.459, 3.276, 11.805], [5.834, 10.02, 9.66], [3.397, 1.702, 6.269], [0.471, 8.596, 12.783], [3.217, 5.222, 8.462], [0.969, 8.95, 8.337], [6.674, 5.241, 5.462], [6.442, 7.713, 24.112], [3.895, 2.488, 20.917], [10.398, 5.974, 24.485], [9.34, 6.286, 20.708], [9.474, 7.666, 16.472], [9.343, 0.641, 18.747], [2.34, 9.47, 24.532], [5.145, 9.462, 24.481], [2.659, 4.215, 22.708], [10.439, 4.226, 22.522], [0.746, 4.332, 17.653], [1.091, 2.105, 19.522], [2.341, 5.965, 24.526], [7.914, 0.716, 22.721], [6.44, 0.714, 24.108], [7.586, 9.467, 24.538], [0.246, 7.897, 20.328], [10.445, 0.717, 22.525], [1.425, 6.509, 19.407], [10.391, 2.478, 24.476], [2.664, 0.715, 22.717], [5.972, 7.31, 12.483], [5.195, 7.707, 22.523], [7.917, 7.72, 22.727], [8.146, 9.386, 18.97], [2.866, 7.488, 14.9], [6.121, 4.7, 18.528], [5.188, 4.212, 22.515], [2.334, 2.47, 24.527], [6.884, 0.302, 19.6], [0.678, 3.451, 15.85], [6.962, 7.854, 19.522], [4.024, 1.475, 16.701], [10.447, 7.731, 22.532], [7.198, 2.562, 17.438], [7.911, 4.221, 22.715], [3.779, 5.964, 22.998], [7.582, 2.467, 24.527], [9.029, 5.97, 23.011], [1.191, 4.219, 24.105], [5.037, 0.871, 20.335], [5.194, 0.709, 22.52], [0.329, 6.52, 15.606], [5.144, 5.958, 24.477], [4.933, 4.26, 20.349], [9.383, 3.884, 15.078], [0.074, 0.634, 20.449], [7.851, 5.818, 19.436], [5.14, 2.465, 24.474], [4.772, 3.276, 16.673], [2.12, 2.07, 16.634], [1.197, 7.72, 24.115], [1.191, 0.719, 24.11], [7.682, 8.979, 17.031], [3.78, 9.466, 23.004], [7.587, 5.963, 24.536], [9.024, 2.47, 23.002], [1.969, 4.522, 14.819], [10.396, 9.478, 24.496], [3.775, 2.466, 22.997], [8.372, 6.421, 17.617], [4.402, 9.442, 20.816], [9.215, 2.204, 20.911], [3.59, 9.344, 14.625], [5.35, 8.586, 15.189], [6.437, 4.214, 24.103], [5.134, 7.546, 20.418], [9.033, 9.47, 23.016], [2.665, 7.718, 22.72], [7.92, 2.139, 19.272], [6.349, 5.77, 20.744], [4.26, 7.26, 18.578], [1.514, 6.353, 13.966], [1.938, 0.053, 14.221], [8.009, 7.28, 15.09], [2.781, 6.019, 17.959], [3.311, 4.392, 18.982], [7.634, 3.949, 14.14], [6.448, 7.381, 16.361], [2.93, 10.025, 16.51], [4.922, 4.732, 12.452], [9.22, 9.405, 20.828], [8.312, 8.708, 12.525], [2.783, 8.937, 10.932], [10.471, 9.398, 15.752], [9.971, 8.377, 18.453], [0.061, 0.282, 13.851], [4.371, 0.924, 18.489], [1.009, 0.194, 17.058], [0.465, 4.032, 19.707], [6.308, 2.658, 20.307], [1.306, 9.569, 20.323], [3.888, 6.009, 20.953], [9.564, 6.468, 12.169], [8.938, 4.019, 19.117], [10.434, 1.441, 15.697]]}, "structure_after_r2SCAN": {"cell_angstrom": [10.5, 10.5, 30.0], "elements": "O Si O O O O O O Si Si O O O Si O O O Si O O Si O O O Si Si O Si Si Si Si O O O O O O Si Si O Si O Si O O O O O Si Si O O O Si O O O Si O O Si O Si O O Si Si O O O O O Hf O O O Hf O O O O O O O O O Hf O Hf O O O O O O O Hf O O O O O Hf O Hf O O O Hf O Hf Hf Hf O O O Hf O Hf Hf O O O Hf Hf O Hf O Hf O O Hf O O O Hf O Hf Hf Hf O Hf O O Po O O Po O Po Po O O O O Po O O Po O Po Po O O O O O O", "tags": "110000110001111101010001101100011000100010010101110001001001010101101000212111222211222212122122111221111212222212121111211221222122111112122111111111111111111111111111", "positions_angstrom": [[0.66, 2.195, 13.176], [0.811, 1.119, 9.567], [7.84, 9.416, 5.93], [8.157, 5.403, 7.719], [1.144, 0.239, 6.176], [3.814, 4.537, 5.917], [6.52, 8.897, 10.588], [6.501, 0.948, 10.064], [5.002, 1.686, 6.452], [2.759, 5.348, 6.88], [5.724, 2.92, 5.706], [5.161, 2.102, 12.704], [4.222, 9.991, 9.871], [5.882, 0.996, 13.66], [0.66, 4.499, 11.926], [4.803, 0.67, 14.851], [7.448, 3.324, 9.228], [9.632, 4.962, 11.561], [1.737, 1.59, 8.299], [7.267, 1.709, 14.174], [8.158, 5.497, 6.092], [0.932, 2.723, 5.978], [3.029, 6.828, 6.298], [9.367, 5.066, 9.981], [9.672, 8.069, 11.946], [9.995, 9.21, 8.982], [9.888, 8.454, 10.386], [1.218, 2.953, 11.869], [6.322, 9.556, 6.496], [4.019, 7.942, 6.914], [8.679, 4.283, 8.769], [5.399, 5.857, 10.224], [3.41, 6.84, 11.689], [1.177, 5.092, 6.778], [6.14, 9.698, 8.114], [0.122, 8.522, 5.934], [1.555, 0.142, 10.63], [4.744, 5.787, 8.776], [5.435, 4.437, 6.161], [9.903, 0.354, 9.032], [4.884, 6.22, 11.744], [5.652, 0.36, 5.836], [0.051, 3.935, 6.556], [6.694, 4.793, 15.825], [9.838, 3.474, 7.951], [5.024, 3.12, 10.3], [8.956, 8.503, 7.97], [3.616, 9.447, 12.587], [6.208, 3.802, 17.031], [6.132, 2.374, 9.376], [4.578, 7.365, 8.35], [5.369, 8.294, 6.082], [9.338, 4.465, 5.602], [6.69, 8.713, 12.19], [8.583, 6.984, 5.691], [2.973, 9.179, 6.823], [0.518, 2.42, 10.488], [1.333, 9.26, 6.78], [5.412, 1.902, 7.997], [2.838, 3.048, 11.791], [9.041, 8.372, 6.348], [6.216, 10.085, 12.928], [1.845, 1.586, 6.679], [8.541, 4.001, 12.21], [5.596, 4.886, 7.723], [4.443, 3.239, 11.813], [5.834, 10.014, 9.655], [3.397, 1.702, 6.269], [0.429, 8.628, 12.788], [3.217, 5.222, 8.462], [0.969, 8.95, 8.337], [6.674, 5.241, 5.462], [6.466, 7.672, 23.995], [3.923, 2.44, 20.797], [10.422, 5.934, 24.369], [9.374, 6.227, 20.568], [9.452, 7.608, 16.38], [9.376, 0.59, 18.613], [2.364, 9.43, 24.416], [5.168, 9.421, 24.365], [2.682, 4.174, 22.592], [10.463, 4.185, 22.405], [0.712, 4.287, 17.573], [1.085, 2.07, 19.404], [2.364, 5.924, 24.41], [7.938, 0.675, 22.604], [6.464, 0.673, 23.992], [7.61, 9.426, 24.422], [0.262, 7.855, 20.23], [10.469, 0.676, 22.408], [1.455, 6.477, 19.33], [10.414, 2.437, 24.359], [2.688, 0.675, 22.601], [5.961, 7.254, 12.462], [5.219, 7.666, 22.407], [7.941, 7.679, 22.611], [8.15, 9.343, 18.874], [2.833, 7.422, 14.85], [6.097, 4.686, 18.398], [5.212, 4.171, 22.399], [2.358, 2.429, 24.411], [6.906, 0.271, 19.479], [0.677, 3.406, 15.801], [6.972, 7.81, 19.408], [3.988, 1.456, 16.621], [10.471, 7.691, 22.416], [7.217, 2.566, 17.297], [7.935, 4.181, 22.599], [3.802, 5.924, 22.882], [7.605, 2.426, 24.41], [9.053, 5.929, 22.895], [1.214, 4.178, 23.988], [5.065, 0.826, 20.237], [5.217, 0.668, 22.404], [0.287, 6.44, 15.494], [5.167, 5.917, 24.361], [4.936, 4.206, 20.244], [9.374, 3.811, 15.0], [0.091, 0.594, 20.355], [7.844, 5.778, 19.342], [5.163, 2.424, 24.358], [4.775, 3.242, 16.526], [2.087, 2.042, 16.583], [1.22, 7.679, 23.999], [1.215, 0.678, 23.993], [7.673, 8.95, 16.932], [3.804, 9.425, 22.887], [7.61, 5.922, 24.42], [9.048, 2.43, 22.885], [1.989, 4.488, 14.765], [10.42, 9.437, 24.38], [3.799, 2.425, 22.881], [8.339, 6.369, 17.498], [4.416, 9.402, 20.689], [9.245, 2.193, 20.766], [3.557, 9.285, 14.625], [5.328, 8.537, 15.135], [6.46, 4.174, 23.987], [5.139, 7.508, 20.304], [9.057, 9.43, 22.899], [2.689, 7.677, 22.604], [7.93, 2.105, 19.134], [6.362, 5.73, 20.644], [4.298, 7.217, 18.426], [1.509, 6.278, 13.921], [1.93, 0.068, 14.21], [7.995, 7.266, 14.984], [2.802, 5.968, 17.908], [3.311, 4.328, 18.88], [7.619, 3.798, 14.114], [6.464, 7.353, 16.279], [2.903, 9.98, 16.486], [4.861, 4.714, 12.437], [9.244, 9.372, 20.71], [8.285, 8.687, 12.482], [2.796, 8.955, 10.894], [10.492, 9.343, 15.722], [9.966, 8.312, 18.346], [0.056, 0.232, 13.866], [4.402, 0.922, 18.384], [0.984, 0.159, 17.039], [0.42, 3.97, 19.626], [6.336, 2.629, 20.169], [1.315, 9.542, 20.114], [3.902, 5.975, 20.819], [9.615, 6.468, 12.159], [8.926, 3.985, 19.0], [10.393, 1.387, 15.7]]}, "run_times": ["melt and quench of 2 cells with the learned potential PET-MAD, 64 runs (168 atoms): 2,073 to 5,626 s each on 4 vCPUs (AMD EPYC, Intel Xeon).", "r²SCAN relaxation, 128 runs (168 atoms): 518 to 2,267 s each on 16 vCPUs (AMD EPYC, Intel Xeon).", "HSE06 single point, 4 runs (168 atoms): 678 to 897 s each on 16 vCPUs (AMD EPYC)."]}